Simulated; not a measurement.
{"property": "capture of carriers at a defect's level", "host": "monoclinic HfO₂", "formula": "HfO2", "space_group": "P2_1/c", "defect": "N on a site of O next to Nb on a site of Hf", "symbol": "N_O–Nb_Hf", "level": "(0/-1)", "lies_on": "site 1 of O's 2 kinds (4 Hf at a mean 2.20 Å in the crystal)", "series": ["Capture at the levels of N_O–Nb_Hf in monoclinic HfO₂", "Capture at the (0/-1) level of N_O in monoclinic HfO₂, alone and with a neighbouring defect", "Capture at the (0/-1) level of Nb_Hf in monoclinic HfO₂, alone and with a neighbouring defect"], "method": "Every value is calculated by DFT, and not measured, in our plane-wave PAW DFT code. Each is under its method's name: the screened hybrid HSE06; DD-r²SCAN, which is r²SCAN with a share of 1/ε∞ = 0.22 of unscreened exact exchange; the middle-range hybrid HISS; or plain r²SCAN, whose gap is too narrow. The cell has 144 sites, on r²SCAN's lattice, with one mean-value k-point and smooth cutoffs centred on 510 eV (HSE06 and HISS) and 540 eV (DD-r²SCAN and r²SCAN). Each charge's start came from a search of many sites, shapes and spins in r²SCAN and HSE06, on an earlier build. HSE06 relaxed those starts. To find two states that a downhill path joins, one charge's structure is then given the other charge and relaxed. Each method relaxed both states at those spins, and followed each along the line through the minima, with closed shells kept unpolarised. Lower electronic states were searched for at both minima's structures, and not at the other points. The points take a looser SCF tolerance than the default, which moved a test's energy by under 0.2 meV. Where the carrier leaves its orbital on the defect, the difference of the two curves is extended as a straight line. Levels have Kumagai and Oba's correction (Phys. Rev. B 89, 195205), and count from that method's own band edges. The ions beyond the cell are added, as a second vibration that a point charge displaces, to the relaxation energies, Huang–Rhys factors, light, barriers and cross-sections. Cross-sections follow Alkauskas, Yan and Van de Walle (Phys. Rev. B 90, 075202), on each method's anharmonic curves. All take HSE06's electron–phonon coupling with the bands within 26 meV of the edge, uncorrected for the cell's charge, and a point charge's Sommerfeld factor at HSE06's harmonic mean mass. That analysis is by our own code. There is no spin–orbit coupling, dispersion term, vibrational entropy or narrowing of the gap by vibrations.", "lab_check": {"result": "This kind missed most of the marks that were set before it was compared with measurements. Only its levels passed. The figures are HSE06's, mostly for Si, Ge and GaN, and no gate oxide or silicon nitride was checked.", "levels": "Passed in HSE06 and DD-r²SCAN, and missed in the other two. 55 of 57 were found, and missed by 0.13 eV on average (10% of the gap), and by up to 0.67. DD-r²SCAN's missed by 0.13, HISS's by 0.18 and r²SCAN's by 0.28. Differences within a host missed by 0.14 eV, which is 90% of their mean size, though those over 0.2 eV had the right sign in 93% of pairs. The only three in oxides (Ga₂O₃ and ZnO) were all about 0.4 eV too shallow (34 to 71% of their depth). HSE06's gaps of GaN and AlN are 8% too narrow, and the other hybrids' 5 to 16% too wide. Oxides' gaps may be further off.", "relaxation_energies": "Missed. 20 were too large by 0.17 eV on average (53% of the measured mean), as an offset and not a factor, and the other hybrids' were larger still. In GaN about 0.07 eV of that comes from how the measured ones are defined. Changes within a host were good to 28%, and those over 0.1 eV had the right sign in 96% of pairs. Ten phonon energies were 37% too low, largely as they leave out the ions beyond the cell.", "light": "Missed. All 16 energies were too low, by 0.45 eV on average (17%; DD-r²SCAN's missed by 12% and HISS's by 11%) and by up to 1.3 in ZnO, though changes over 0.2 eV within a host all had the right sign. Ten widths in GaN were within 11% on average, but their order was unreliable.", "cross_sections": "Missed badly. 30 of 44 got a value. The 16 that release under three times their relaxation energy were off by a median factor of 10, and by up to 10⁵. The other 14 were off by a median factor of about 6,000, and by up to 10¹⁰ or more, nearly all too low, as were all 7 at attractive centres.", "barriers": "Missed. The cross-sections' own had a value for only 11, which missed by 0.02 eV on average, or as much as their size. Of the 16 classical barriers on the curves, 8 were under 0.1 eV, and the rest were 0.12 to 2.3 eV. So a high barrier or a small cross-section here doesn't show that the real capture is slow."}, "known_error": "A random sample, of 69 levels of 25 defects, was repeated in HSE06 in a cell about twice as large, at one k-point. In gaps over 2 eV the levels moved by 0.3% of the gap on average, the relaxation energies by 1.5% of their mean and the barriers by 5% of theirs. In narrower gaps those were 1.3%, 7% and 27%, the last mostly in a few cases. Cross-sections typically moved under twofold, but at worst by over 10⁵ (in Ge). By the later, fuller set of those repeats, about one in nine distances between the minima, and one in seven Huang–Rhys factors, moved by 10% or more. Searching 26 crossings in all coordinates changed their barriers by about 20% of their mean, and lowered 5 by over 0.1 eV. In a small cell, VASP's HSE06 repeated 172 sums of the two relaxation energies to 0.3% of their mean in the wider gaps, and to 0.5% in the narrower. In one more it ended in another electronic state, and was 55% higher. A barrier that rests on an extended curve is rough. Searching 61 defects again, with three times the random moves, found a lower state at 7 of their 183 stable charges (4%).", "definitions": "Q is the mass-weighted distance along the straight line from the higher charge's minimum (x = 0) to the lower's (x = 1). A charge's relaxation energy is its energy at the other's structure above its own minimum. Its phonon energy is from the cell's curvature along Q about that minimum, and its Huang–Rhys factor counts the phonons in its relaxation. A barrier on the curves is the least classical energy at which the two states meet, with the carrier at its band's edge. Tunnelling or a crossing off the line can make a real activation energy far lower, and a repulsive centre's field adds to it. Marcus's is (released − λ)²/4λ, for the mean relaxation energy λ, where the two are within twofold. A capture is inverted if it releases more than the final charge's relaxation energy. Light's energies are vertical ones, between the level and that band's edge. They're given where they lie in the gap and both charges keep the carrier on the defect, and don't show that it glows. A width is at half height, for a Gaussian. It takes one vibration along the line for all those in the cell, and so is narrower than they would give wherever soft and stiff ones both take part. A cross-section is for direct capture by many phonons alone, into one final structure, and is the coefficient over √(3kT/m), with the density-of-states mass. It leaves out capture through excited or hydrogen-like states, other vibrations, Auger capture and light, so a real one can be far larger. The carrier is taken to be in its band, though many oxides trap holes by themselves. A host's atom between the sites, with an empty site beside it, has sometimes just swung aside by about 1 Å, with its bonds whole. A small v is a vacancy.", "notes_with_values_in_HSE06_unless_they_name_another_method": ["In this host HSE06 traps a hole with no defect, about 0.11 eV from its band's edge. So a defect binds one only by as much as its level is deeper than that.", "Some of these results are doubtful; see the notes after them."], "band_gap_eV": {"HSE06": 5.72, "DD-r²SCAN": 6.58, "HISS": 6.58, "r²SCAN": 4.59}, "level_above_valence_band_eV": {"HSE06": 4.35, "DD-r²SCAN": 4.72, "HISS": 4.76, "r²SCAN": 3.69}, "distance_between_the_minima_u½Å": {"HSE06": 1.5, "DD-r²SCAN": 1.51, "HISS": 1.51, "r²SCAN": 1.44}, "longest_move_of_an_atom_Å": {"HSE06": 0.12, "DD-r²SCAN": 0.12, "HISS": 0.12, "r²SCAN": 0.12}, "part_of_each_relaxation_energy_from_ions_beyond_the_cell_eV": 0.28, "states": [{"charge": 0, "net_spin_μB": 0, "structure_in_HSE06": "One Nb lies on a 7-fold site of Hf, with 1 N at 1.93 Å and 6 O at 1.97 to 2.24 Å. One N lies on a 4-fold site of O, with 1 Nb at 1.93 Å, 3 Hf at 2.19 to 2.28 Å and 5 O at 2.55 to 2.79 Å. Those two atoms are 1.93 Å apart.", "relaxation_energy_eV": {"HSE06": 0.91, "DD-r²SCAN": 0.95, "HISS": 1.0, "r²SCAN": 0.82}, "phonon_energy_meV": {"HSE06": 50, "DD-r²SCAN": 51, "HISS": 53, "r²SCAN": 48}, "Huang_Rhys_factor": {"HSE06": 16.0, "DD-r²SCAN": 17.0, "HISS": 17.0, "r²SCAN": 15.0}}, {"charge": -1, "net_spin_μB": 1, "structure_in_HSE06": "One Nb lies on a 7-fold site of Hf, with 1 N at 2.04 Å and 6 O at 2.06 to 2.26 Å. One N lies on a 4-fold site of O, with 1 Nb at 2.04 Å, 3 Hf at 2.15 to 2.20 Å and 4 O at 2.59 to 2.69 Å. Those two atoms are 2.04 Å apart.", "relaxation_energy_eV": {"HSE06": 0.9, "DD-r²SCAN": 0.95, "HISS": 1.01, "r²SCAN": 0.78}, "phonon_energy_meV": {"HSE06": 47, "DD-r²SCAN": 49, "HISS": 51, "r²SCAN": 45}, "Huang_Rhys_factor": {"HSE06": 16.0, "DD-r²SCAN": 17.0, "HISS": 18.0, "r²SCAN": 14.0}}], "electron_capture": {"reaction": "N_O–Nb_Hf(0) + e⁻ → N_O–Nb_Hf(-1)", "centre": "neutral", "energy_released_eV": {"HSE06": 1.37, "DD-r²SCAN": 1.86, "HISS": 1.82, "r²SCAN": 0.9}, "barrier_rests_on_an_extended_curve_in": "r²SCAN", "barrier_on_the_curves_eV": {"HSE06": 0.07, "r²SCAN": 0.0}, "Marcus's_barrier_eV": {"HSE06": 0.06, "DD-r²SCAN": 0.22, "HISS": 0.16, "r²SCAN": 0.0}, "emitted_light_eV": {"HSE06": 0.47, "DD-r²SCAN": 0.91, "HISS": 0.81, "r²SCAN": 0.12}, "its_width_at_0_K_eV": {"DD-r²SCAN": 0.56, "HISS": 0.58}, "absorbed_light_that_frees_the_carrier_eV": {"HSE06": 2.28, "DD-r²SCAN": 2.81, "HISS": 2.82, "r²SCAN": 1.72}, "direct_multiphonon_cross_section_at_300_K_cm²": {"HSE06": 5e-15, "DD-r²SCAN": 1.8e-16, "HISS": 6e-16, "r²SCAN": 1.8e-14}, "its_range_among_the_hybrids_in_decades": 1.4, "in_HSE06": {"coupling_eV_per_u½Å": 0.056, "coupling_taken_at": "N_O–Nb_Hf(-1)", "Sommerfeld_factor_at_300_K": 1.0, "coefficient_at_300_K_cm³_per_s": 4.6e-08, "cross_section_cm²": {"150 K": 5.7e-15, "450 K": 5.1e-15}, "its_activation_energy_near_300_K_eV": 0.0}}, "hole_capture": {"reaction": "N_O–Nb_Hf(-1) + h⁺ → N_O–Nb_Hf(0)", "centre": "attractive", "energy_released_eV": {"HSE06": 4.35, "DD-r²SCAN": 4.72, "HISS": 4.76, "r²SCAN": 3.69}, "barrier_on_the_curves_eV": {"HSE06": "over 2.5", "DD-r²SCAN": "over 2.5", "HISS": "over 2.5", "r²SCAN": "over 2.5"}, "Marcus's_barrier_eV": {"HSE06": "over 2.5", "DD-r²SCAN": "over 2.5", "HISS": "over 2.5", "r²SCAN": "over 2.5"}, "emitted_light_eV": {"HSE06": 3.44, "DD-r²SCAN": 3.77, "HISS": 3.75, "r²SCAN": 2.87}, "its_width_at_0_K_eV": {"HSE06": 0.54, "DD-r²SCAN": 0.55, "HISS": 0.57, "r²SCAN": 0.52}, "absorbed_light_that_frees_the_carrier_eV": {"HSE06": 5.25, "DD-r²SCAN": 5.67, "HISS": 5.77, "r²SCAN": 4.47}, "doubts_on_the_cross_section": "In HSE06 the capture releases over three times its relaxation energy, where one vibration gives far too little, and other routes usually take over. An attractive centre often captures much faster through its hydrogen-like states.", "direct_multiphonon_cross_section_at_300_K_cm²": {"HSE06": "under 1e-24", "DD-r²SCAN": "under 1e-24", "HISS": "under 1e-24", "r²SCAN": "under 1e-24"}, "in_HSE06": {"coupling_eV_per_u½Å": 0.015, "coupling_taken_at": "N_O–Nb_Hf(0)", "Sommerfeld_factor_at_300_K": 15.0}}, "agreement_between_methods": {"the_level_lies": {"in the gap's upper half": "HSE06, DD-r²SCAN, HISS and r²SCAN"}, "the_lower_barrier_on_the_curves_is": {"the electron's": "HSE06, DD-r²SCAN, HISS and r²SCAN"}, "the_electron's_capture_is": {"inverted": "HSE06, DD-r²SCAN, HISS and r²SCAN"}, "the_hole's_capture_is": {"inverted": "HSE06, DD-r²SCAN, HISS and r²SCAN"}, "range_of_λ_among_the_hybrids_as_percent_of_its_mean": 11}, "atoms_in_HSE06": {"orbital_that_takes_the_carrier": "By Löwdin's projections at x = 0.5 and one k-point, which can make like atoms differ, it has 71% on Nb1 (mostly d), and 1% on the half of the atoms that is furthest from the defect.", "bonds_and_near_distances_that_change_most_Å_from_0_to_-1": ["Nb1–N1 1.929 → 2.041", "Hf3–N1 2.284 → 2.183", "O1–Nb1 1.971 → 2.057", "O2–Nb1 1.991 → 2.077", "O3–Nb1 2.102 → 2.181", "Hf4–O1 2.118 → 2.051"], "columns": "atom | place at x = 0, in Å from the defect's middle | move to x = 1, in Å | moments at x = 0 and 1, in μB | Bader charges likewise", "nearest_atoms": ["Nb1 | 0.29 0.67 0.63 | -0.02 0.01 0.04 | 0.00 0.75 | 2.84 2.50", "N1 | -0.29 -0.67 -0.63 | -0.01 -0.05 -0.07 | 0.00 0.02 | -1.65 -1.73", "O1 | 1.45 2.12 -0.01 | 0.02 0.06 -0.03 | 0.00 0.03 | -1.31 -1.33", "O2 | 1.97 -0.35 0.97 | 0.05 -0.04 0.02 | 0.00 0.03 | -1.30 -1.33", "O3 | -1.21 1.76 1.62 | -0.07 0.06 0.09 | 0.00 0.03 | -1.37 -1.39", "Hf1 | -1.88 -1.85 0.28 | 0.02 0.02 -0.02 | 0.00 0.01 | 2.73 2.72", "O4 | 1.03 1.33 2.58 | -0.01 -0.01 0.00 | 0.00 0.00 | -1.33 -1.34", "O5 | -0.83 1.81 -0.93 | -0.03 -0.01 0.00 | 0.00 0.01 | -1.38 -1.39", "O6 | -0.76 -0.82 1.94 | -0.02 -0.01 0.01 | 0.00 0.02 | -1.38 -1.39", "Hf2 | -1.46 0.28 -2.31 | 0.01 -0.01 0.01 | 0.00 0.01 | 2.74 2.72", "Hf3 | 0.73 -2.29 -1.88 | -0.02 0.03 0.01 | 0.00 0.01 | 2.75 2.73", "O7 | -2.65 -1.23 -1.61 | -0.04 0.02 0.00 | 0.00 0.00 | -1.36 -1.36", "O8 | 0.09 -0.85 -3.32 | 0.01 0.00 -0.03 | 0.00 0.00 | -1.41 -1.41", "Hf4 | 3.20 3.29 0.28 | -0.02 -0.01 -0.01 | 0.00 0.01 | 2.77 2.76"]}, "curves_in_HSE06": {"columns": "x | Q in u½Å | the cell's energy in eV above its own minimum, of N_O–Nb_Hf(0) | of N_O–Nb_Hf(-1). Brackets mark a point that the curve leaves out, as one charge's electrons are changing their state there or before it, and a dash one that wasn't obtained.", "points": ["-1.85 | -2.78 | 2.618 | –", "-1.39 | -2.08 | 1.415 | –", "-0.93 | -1.39 | 0.613 | (2.075)", "-0.47 | -0.70 | 0.148 | 1.319", "0.00 | 0.00 | 0.000 | 0.617", "0.25 | 0.37 | 0.041 | 0.346", "0.50 | 0.75 | 0.161 | 0.153", "0.75 | 1.12 | 0.357 | 0.038", "1.00 | 1.50 | 0.626 | 0.000", "1.48 | 2.22 | 1.336 | 0.137", "2.00 | 3.00 | 2.394 | 0.596", "2.54 | 3.81 | 3.778 | 1.397", "3.11 | 4.66 | 5.554 | 2.600"]}, "host_crystal": {"primitive_cell_Å": ["5.1136 0.0000 -0.0068", "0.0000 5.1816 0.0000", "-0.8647 0.0000 5.2237"], "supercell_matrix": [[-1, 2, -1], [1, 2, 1], [2, -1, -1]], "nearest_image_Å": 12.4, "means_over_directions_in_r²SCAN": {"optical_permittivity": 4.55, "static_permittivity": 17.6, "mean_longitudinal_optical_phonon_meV": 83}, "masses_of_one_band_and_valley_in_HSE06": {"electron": {"density_of_states": 1.6, "harmonic_mean": 1.3}, "hole": {"density_of_states": 3.1, "harmonic_mean": 2.7}}}, "notes_on_the_results": {"notes_with_values_in_HSE06_unless_they_name_another_method": ["When the lowest N_O–Nb_Hf(-1) was given a hole, it relaxed to a state 0.11 eV above the lowest N_O–Nb_Hf(0)."]}, "run_times": ["HSE06 relaxation and search for lower electronic states in our DFT code, 4 runs (144 atoms): 30 to 51 s each on one H100.", "HSE06 in our DFT code: both charges' relaxations, the points of both curves, and the searches for lower electronic states (144 atoms): 287 s on one H100.", "HSE06 relaxation of the perfect supercell, and band edges in the primitive cell, in our DFT code (144 atoms): 19 s on one H200.", "HSE06 electron–phonon couplings with the band edges in our DFT code (144 atoms): 187 s on one H100.", "DD-r²SCAN in our DFT code: both charges' relaxations, the points of both curves, and the searches for lower electronic states (144 atoms): 343 s on one H100.", "DD-r²SCAN relaxation of the perfect supercell, and band edges in the primitive cell, in our DFT code (144 atoms): 17 s on one H200.", "HISS in our DFT code: both charges' relaxations, the points of both curves, and the searches for lower electronic states (144 atoms): 410 s on one H100.", "HISS relaxation of the perfect supercell, and band edges in the primitive cell, in our DFT code (144 atoms): 49 s on one H200.", "r²SCAN in our DFT code: both charges' relaxations, the points of both curves, and the searches for lower electronic states (144 atoms): 1,320 s on 32 vCPUs (Intel Xeon 6975P-C).", "r²SCAN relaxation of the perfect supercell, and band edges in the primitive cell, in our DFT code (144 atoms): 20 s on 32 vCPUs (AMD EPYC)."]}